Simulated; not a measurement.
{"formula": "C9H5CrNO4", "space_group": "P2_1/c", "property": "point defect", "of": {"defect": "O vacancy", "site": ["O", "4e", 0.4533, 0.6182, 0.0543]}, "method": {"name": "DD-RSH-CAM supercell at one k-point, with the atoms held where r²SCAN+rVV10 left them after a search in PBEsol, and corrected for its size", "program": "VASP 6.6.1, with our DFT code for the band gap and the permittivities, and pydefect 0.10.1 for the correction", "known_error": "Seven anion vacancies' levels were 0.2 eV from measured ones on average."}, "notes": ["VASP then ran DD-RSH-CAM on four of the defect's structures and on the perfect cell, with the atoms held. Those are the states that were stable in r²SCAN or might become so, and the hybrid hasn't tested any other charge. The valence-band top is the perfect cell's highest level, moved by r²SCAN's step from its k-point to the true top, and the gap of 4.1 eV is DD-RSH-CAM's by our DFT code. DD-RSH-CAM's share of exact exchange falls from 100% at short range to 30% at long range, which is the inverse of the crystal's electronic permittivity, and is half way between at 0.4 Å. Where a band edge is made of d levels whose shell isn't full, DD-RSH-CAM's gap can be far too wide: by 1 to 3 eV in the monoxides from MnO to NiO (Liu et al., 2020, J. Phys.: Condens. Matter 32, 015502). In our tests it is 0.7 eV too wide in TiO₂, whose shell is empty, and in LiCoO₂, whose cobalt has no moment, it is 6.5 eV where HSE06 gives 4.2.", "Only the nearest neighbours are listed, so longer bonds may be left out."], "caution": "Some of these results are doubtful; see the notes after them.", "structure": {"cell": {"a": 8.034, "b": 8.649, "c": 12.199, "beta": 91.98}, "sites": [["N", "4e", 0.229, 0.0442, 0.4038], ["H", "4e", 0.0557, 0.6007, 0.828], ["H", "4e", 0.1303, 0.6673, 0.5582], ["H", "4e", 0.1807, 0.5813, 0.1518], ["H", "4e", 0.1619, 0.1018, 1.0066], ["H", "4e", 0.4654, 0.1627, 0.9863], ["Cr", "4e", 0.4415, 0.5935, 0.8856], ["C", "4e", 0.0283, 0.7469, 0.5693], ["C", "4e", 0.0574, 0.6123, 0.1215], ["C", "4e", 0.074, 0.0108, 0.367], ["C", "4e", 0.1318, 0.2107, 0.9672], ["C", "4e", 0.2584, 0.1826, 0.4509], ["C", "4e", 0.3331, 0.7257, 0.3613], ["C", "4e", 0.3653, 0.1656, 0.6706], ["C", "4e", 0.3974, 0.5524, 0.7389], ["C", "4e", 0.4325, 0.2154, 0.48], ["O", "4e", 0.2458, 0.211, 0.7103], ["O", "4e", 0.2647, 0.6081, 0.3498], ["O", "4e", 0.3665, 0.5343, 0.6466], ["O", "4e", 0.4533, 0.6182, 0.0543]], "relaxed_in": "r²SCAN+rVV10", "starting_structure": "a measured one from the Crystallography Open Database"}, "values": {"host_band_gap_eV": 4.06, "stable_charges": null, "transition_levels": [{"charges": "+1/-1", "above_valence_band_eV": null, "below_conduction_band_eV": null}]}, "ground_state": {"method": "r²SCAN+rVV10", "program": "our DFT code", "energy_above_hull_meV_per_atom": 393, "magnetic_order": "none"}, "notes_on_the_results": {"notes": ["Charges from +2 to −2 were calculated, in a supercell of 160 atoms whose images lie 11.8 Å apart. There, at one mean-value k-point, away from Γ, VASP relaxed ten defect structures with PBEsol, and then, with r²SCAN+rVV10, the best at each charge that the defect held. A relaxation stops, often at its first step in the second functional, once it is predicted to gain under 4 meV more in the first or 8 meV in the second, and that gain is counted. One that runs out of steps may have up to 50 meV left. The size correction (after Kumagai and Oba) uses a static permittivity of 3.4 to 5.1 by axis. Of three sites it is on the one that is lowest at a charge of 0, by 1.41 and 1.79 eV in PBEsol. Its other charges were started only there, and on another site its levels may differ. Of the four sites that O has, only three were calculated.", "At a charge of 0 it was run only without spin, between two states that have spin. So a lower state there may have been missed, and the level that skips it isn't settled.", "As the Fermi level rises through the gap, the defect's charge seems to go from +1 to −1. (+1/−1) isn't settled, and came out 2.84 eV above the valence-band top and 1.22 eV below the conduction-band bottom. It takes more than one electron at once (negative U), and there the charge 0 lies 0.14 eV higher.", "Counting from the valence-band top, the study from r²SCAN+rVV10's energies, in HSE06's gap of 2.7 eV, has (+1/0) at 0.23 eV; (0/−1) at 2.32 eV. That puts (+1/0) 2.47 eV and (0/−1) 0.38 eV below HSE06's conduction-band bottom.", "At a charge of −1, with one unpaired electron and 62% of the atoms' spin on two Cr, one H atom nearby moves 1.5 Å towards the site, and then has 1 C at 1.09 Å, while 4 other H atoms move 0.8 to 1.4 Å. At a charge of +1, with one unpaired electron and 60% of the atoms' spin on eight Cr, one H atom nearby moves 1.2 Å towards the site, and then has 1 C at 1.09 Å, while 3 other H atoms move 0.6 to 0.8 Å.", "At a charge of +1, DD-RSH-CAM leaves a force of 2.0 eV/Å, net of any in the perfect cell, on an atom, so that state might gain up to some tenths of an eV by relaxing.", "At a charge of +1 and −1 the host's own atoms have taken moments in the hybrid, which the runs without spin lack. That can make it far too stable, so these levels and energies can't be trusted.", "The remaining notes are on the crystal's structure and ground state.", "Its volume ends 8% smaller than in the measured structure from which it began. The calculation leaves out thermal and zero-point expansion.", "In our tests on crystals of molecules, so narrow a gap in r²SCAN+rVV10 was typically 25 to 40% narrower than HSE06's."]}, "run_times": {"this_property": ["Our DFT code, r²SCAN DFPT permittivity and Born charges with their ground state (80 atoms, 24 k-points, further k-points of its own for the field's response): 25 s on 16 vCPUs (AMD EPYC).", "Our DFT code, RPA@r²SCAN dielectric matrix at one q-point with its ground state (80 atoms, 1 k-point, 3,534 empty bands, 100 eV screening cutoff): 5.1 min on 16 vCPUs (Intel Xeon).", "Our DFT code, DD-RSH-CAM single point (80 atoms, 12 k-points): 7.0 min on 32 vCPUs (Intel Xeon).", "Our DFT code, DD-RSH-CAM's screened stand-in single point with band energies (80 atoms, 12 k-points, bands at 1 k-point): 7.0 min on 32 vCPUs (Intel Xeon).", "Our DFT code, r²SCAN single point, 2 runs (80 atoms): 8 s (12 k-points) and 38 s (60 k-points) on 16 vCPUs.", "Our DFT code, r²SCAN single point with band energies, 3 runs (80 atoms): from 21 s (12 k-points, bands at 29 k-points) to 40 s (12 k-points, bands at 81 k-points) on 16 vCPUs, summing to 89 s.", "Our DFT code, HSE06 single point with band energies (80 atoms, 12 k-points, bands at 1 k-point): 5.1 min on 32 vCPUs (Intel Xeon).", "Our DFT code, r²SCAN DFPT Γ-point phonons, permittivity and Born charges with their ground state (80 atoms, 24 k-points, further k-points of its own for the field's response): 14 min on 16 vCPUs (Intel Xeon).", "pydefect, finite-size charge corrections, 16 runs: 2 to 5 s each on 4 vCPUs, summing to 43 s.", "Its runs, timed or not, include those on the perfect crystal, and the semilocal search for the defect's structures."]}}